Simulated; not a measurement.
{"formula": "Mg2Sb", "space_group": "I4/mmm", "property": "Mössbauer parameters", "of": {"nucleus": "121Sb"}, "method": {"name": "r²SCAN", "program": "dft", "known_error": "In our tests its isomer shifts missed 16 measured ones by 0.5 mm/s on average, and its quadrupole couplings missed 83 measured ones of various elements, three of them Sb's, by 10% in the median."}, "notes": ["The parameters are for atoms at rest. Velocities are for the γ ray of 37.13 keV. The coupling is eQVzz, for the ground level's tabulated quadrupole moment Q of −543 mb (Stone, IAEA, INDC(NDS)-0833, 2021).", "The isomer shift is against InSb, from the density at the nucleus by a straight line that is fitted to the measured shifts of 16 sites. In our tests that line put InSb itself at +0.47 mm/s, and not at zero. How well it ranks similar crystals hasn't been tested.", "Spin–orbit coupling is left out, which can move the gradients at and beside Sb. In our tests it moved some heavy elements' by next to nothing, and Bi's in Bi₂Se₃ by over half."], "values": {"sites": {"Sb": {"isomer_shift_mm_per_s": 0.77, "quadrupole_coupling_mm_per_s": 1.74, "Vzz_1e21_V_per_m2": -3.97, "asymmetry": 0, "Vzz_axis": "along c (towards a neighbouring Mg)"}}}, "structure": {"cell": {"a": 4.356, "c": 14.787}, "sites": [["Mg", "4c", 0, 0.5, 0], ["Mg", "4e", 0, 0, 0.163], ["Sb", "4e", 0, 0, 0.3591]], "relaxed_in": "r²SCAN", "starting_structure": "a guess, made by putting other elements into another crystal's structure, and relaxing or resizing it with learned potentials"}, "ground_state": {"method": "r²SCAN", "program": "dft", "energy_above_hull_meV_per_atom": 75, "magnetic_order": "none"}, "notes_on_the_results": {"notes": ["By Löwdin's projections, Sb's valence shell holds 1.85 s and 4.85 p electrons, of which the p orbital along the axis of Vzz holds 1.64 electrons, and the two across it 1.61 each on average. These counts move charge from anions to cations, so they compare only between sites with like neighbours, and to about 0.03 electron. In our tests an imbalance of under 0.2 electron followed the gradient poorly. In a few test crystals an s electron was worth about −19 mm/s of shift, and a p electron +1."]}, "run_times": {"this_property": ["r²SCAN single point with electric field gradients (6 atoms, 3,087 k-points): 9 s on 16 vCPUs (AMD EPYC).", "r²SCAN single point with electric field gradients (6 atoms, 1,728 k-points): 18 s on 4 vCPUs (AMD EPYC).", "r²SCAN single point (6 atoms, 800 k-points): 12 s on 4 vCPUs (AMD EPYC).", "Together these used 4.4 vCPU-minutes."]}}